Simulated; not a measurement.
{"step": "Al(CH3)3Cl* + ZrCl3* → Al(CH3)2Cl* + Zr(CH3)Cl3*", "face": "D0₂₃-ZrAl₃(110)", "about": "Part of a network of reactions for the thermal atomic layer deposition of ZrAl3 on itself. The slab was cut from the crystal at rev-vdW-DF2's lattice (a = 4.007, c = 17.296 Å), and is 8.6 Å thick, with its lowest 57% of atoms held and Al outermost. In rev-vdW-DF2 it had the lowest surface energy of 26 endings of 5 low-index faces that aren't polar, each in its smallest cell, at chemical potentials midway between those of the film's equilibria with its two neighbouring solids. In rev-vdW-DF2's tests of this slab with Cl, CO and an adatom, a finer k-mesh than the energies' moved an energy of adsorption by up to 0.03 eV (1.9%), a wider cell (where the site was the same) by 0.01 eV (0.7%), and more held layers by 0.05 eV (3.6%), where the percentages are of those energies' mean size. The film is taken to be this form of the crystal, though it may grow in another, or be amorphous.", "method": "Plane-wave PAW DFT in our DFT code. rev-vdW-DF2 made the structures and vibrations, from starts that learned potentials proposed, and r²SCAN+rVV10, optB88-vdW and RPBE are single points on those structures. optB88-vdW is close kin to rev-vdW-DF2, so their agreement shows little, and RPBE has no dispersion, so it binds large fragments too weakly. A star marks what is adsorbed. Each fragment is alone in its cell on a clean face, where a film that grows is crowded and rough. Energies are electronic, with no zero-point energy unless they say so. The slab is Al66Zr18, with its lowest 48 atoms held, in a cell of 1.47 nm² by 27.5 Å, with a dipole correction. Its k-mesh is 2×2 shifted for structures and 3×3 shifted for energies, which are extrapolated from a Gaussian smearing of 0.2 eV. Each energy had a search for lower electronic states. rev-vdW-DF2's also tested for a magnet, and the other methods have spin only where it found one. Wavenumbers are with the slab held still, so by the reduced mass the stretch of a bond to one of its atoms is too low, by up to about half where that atom is much the lighter. Reactants and products are each at their lowest found, and apart, from runs that aren't among those timed here. For a metal complex that any cycle doses, a whole silane, H2, O2, O3 and N2O, that is only among the forms in which it lands from the gas. Atoms count as bonded within 1.22 times the sum of their covalent radii plus 0.1 Å, and hollows of different stacking aren't told apart.", "search": "The learned potential PET-MAD began 36 scans and 80 guesses with the bonds half made, and refined the lowest, which it also tried at 24 other places. Another learned potential climbed from 32 copies of the lowest tops. DFT tried 2 of the lowest paths, and a lower one may exist. Moves between sites and conformers are taken to be faster than the step. One calculator jumped between all these structures, which is the likely cause of any warning on its trajectory's energy.", "known_errors": ["Against 15 barriers of small molecules on Ru, Rh, Ir and NiAl, derived from measurements (three are those of functionals that match molecular beams, one of them RPBE), the mean absolute error was 0.41 eV (46% of the mean size) in rev-vdW-DF2, 0.50 (55%) in r²SCAN+rVV10, 0.35 (39%) in optB88-vdW and 0.16 (18%) in RPBE. On average rev-vdW-DF2 put the 7 from the gas 0.56 eV (77%) too low, the 5 splittings on the surface 0.29 eV (31%) too low and the 3 recombinations 0.28 eV (22%) too high. In rev-vdW-DF2, 29 differences between them of over 0.2 eV (0.87 on average) were 58% off, and 86% had the right sign. So rev-vdW-DF2 missed our pass mark (0.2 eV and 25%, with differences under 50% off and 85% right in sign). RPBE met it. Trends between faces are barely tested. No measured case had a halogen, a precursor or a large ligand, or was on Mo or a silicide.", "In all 26 whole reactions that were checked against tabulated enthalpies (of metal halides, carbonyls and RuO₄), all four methods put the way from the gaseous precursor to the film too far uphill, by a mean 1.6 to 1.9 eV a molecule (47% to 57% of the mean size). Their spread doesn't show this error, and how it's shared among the steps is unknown.", "A random 162 steps were searched again on PET-MAD alone, about three times as hard and from another seed. In rev-vdW-DF2 its top was over 0.1 eV lower (about 14% of a typical barrier) in 24, and that much higher in 11. Only 10 of the lower ones were converged saddles that lead to the products, and those were at most 0.5 eV lower.", "As a test of the program alone, VASP made r²SCAN+rVV10 single points on the same structures for 1099 steps of smaller fragments without spin. Its barriers differed from our DFT code's by a mean 0.004 eV (0.6% of their mean size), and by at most 0.03."], "outcome": "On the lowest proposed path DFT couldn't converge this step's saddle, so the barrier is only an estimate, which may be too high or too low. The top is no stationary point: DFT relaxed it with its reacting coordinates held where PET-MAD's path was highest, and with springs on any other bond within the adsorbate that was about to part. ", "reaction_energy_eV": {"rev-vdW-DF2": -1.18, "r²SCAN+rVV10": -1.36, "optB88-vdW": -1.04, "RPBE": -0.74, "range": "0.62 eV, 57% of their mean size (0.32 eV without RPBE)", "signs": "agree"}, "in_rev-vdW-DF2": {"apart": {"Al(CH3)3Cl*": "C to 1 Al; Cl to 1 Al", "ZrCl3*": "Zr to 4 Al and 1 Zr; Cl to 1 Al (×3)", "Al(CH3)2Cl*": "Al to 3 Al and 1 Zr; C to 1 Al; Cl to 1 Al", "Zr(CH3)Cl3*": "Zr to 4 Al and 1 Zr; C to 1 Al; Cl to 1 Al (×3)"}, "at_the_top": {"bonds_to_the_slab_Å": {"C10–Al(s)": [2.22], "Zr15–Al(s)": [2.82, 2.84, 2.93, 3.13, 3.16], "Cl16–Al(s)": [2.48], "Cl17–Al(s)": [2.47], "Cl18–Al(s)": [2.43]}, "own_bonds_Å": {"Al1–C2": 1.94, "Al1–C6": 1.95, "Al1–Cl14": 2.16, "C10–Zr15": 2.44, "Zr15–Cl16": 2.54, "Zr15–Cl17": 2.54, "Zr15–Cl18": 2.6}, "bader_charge_e": -1.49, "bader_charges_e": {"Al1": 2.26, "C2": -0.77, "C6": -0.74, "C10": -0.71, "Cl14": -0.84, "Zr15": 1.54, "Cl16": -0.76, "Cl17": -0.76, "Cl18": -0.79}, "work_function_eV": {"clean": 4.21, "with_it": 3.92}, "largest_move_of_a_slab_atom_Å": 0.25, "wavenumbers_cm-1": "38i 5i 25 32 42 53 55 68 73 74 98 111 116 128 137 141 158 164 166 169 172 195 236 259 268 284 381 408 558 571 582 626 660 682 709 733 1184 1187 1189 1366 1388 1394 1397 1401 1406 2853 2909 2920 2939 2978 2993 3007 3020 3026", "structure_Å": "Al1 0.00 0.00 4.17; C2 1.67 -0.36 3.25; H3 2.54 0.05 3.79; H4 1.83 -1.46 3.19; H5 1.67 0.02 2.22; C6 -0.32 0.11 6.09; H7 -0.82 -0.81 6.45; H8 0.62 0.21 6.66; H9 -0.98 0.95 6.34; C10 0.51 3.38 2.32; H11 0.77 3.99 3.21; H12 1.24 2.55 2.38; H13 -0.50 2.98 2.45; Cl14 -1.76 0.32 2.96; Zr15 0.46 5.66 1.46; Cl16 -1.97 5.59 2.18; Cl17 2.78 5.68 2.48; Cl18 0.26 8.14 2.22; Al(s) 0.92 3.19 0.14; Al(s) 0.42 5.70 -1.36; Al(s) 3.01 5.24 0.06; Al(s) -0.14 8.27 -0.17; Al(s) -2.17 6.21 -0.21"}}, "run_times": ["a search for a fragment's poses with the learned potential PET-MAD (98 atoms): 819 s on 16 vCPUs (Intel Xeon).", "a search for a step's saddles with the learned potential PET-MAD (102 atoms): 5,594 s on 16 vCPUs (AMD EPYC).", "rev-vdW-DF2 search for a saddle and its ends in our DFT code, with the learned potential PET-MAD choosing the steps (102 atoms): 1,495 s on 16 vCPUs (AMD EPYC).", "rev-vdW-DF2 relaxation of a slab in our DFT code (84 atoms): 34 s on 16 vCPUs (Intel Xeon).", "rev-vdW-DF2 single point on a slab in our DFT code, with a search for lower electronic states, 3 runs (84 to 102 atoms): 20 to 722 s each on 16 vCPUs (AMD EPYC, Intel Xeon).", "r²SCAN+rVV10 single point on a slab in our DFT code, with a search for lower electronic states, 2 runs (84 to 102 atoms): 112 to 145 s each on 16 vCPUs (AMD EPYC).", "optB88-vdW single point on a slab in our DFT code, with a search for lower electronic states, 2 runs (84 to 102 atoms): 50 to 71 s each on 16 vCPUs (AMD EPYC).", "RPBE single point on a slab in our DFT code, with a search for lower electronic states, 2 runs (84 to 102 atoms): 30 to 56 s each on 16 vCPUs (AMD EPYC).", "searches for saddles and their ends with a learned potential, and not DFT (102 atoms): 19 s on one shared H100.", "rev-vdW-DF2 force constants of an adsorbate by finite differences in our DFT code, 3 runs (102 atoms): 517 to 706 s each on 16 vCPUs (AMD EPYC, Intel Xeon)."]}